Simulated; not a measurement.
{"formula": "SrCu6As4", "space_group": "I4/mmm", "property": "relaxed structure and formation energy", "method": {"name": "r²SCAN", "program": "dft", "known_error": "On compounds other than oxides and halides in our tests, it missed measured formation enthalpies by 0.06 eV per atom and volumes by 1.6% on average. Its competing phases and elements may have used any of our builds. Put on one zero, their energies agreed within 0.13 meV per atom in nine of ten, but about one magnetic run in fifty ended in another state."}, "notes": ["A learned potential took the relaxation's first steps, and DFT finished it. No distortion of lower symmetry was looked for, except any that an order of spins or orbitals brings, so the crystal may be unstable against one.", "The hull is built from a list of measured and predicted phases of these elements, in the same method. Most of those were relaxed by a learned potential and then loosely by DFT, which in a few left the potential's cell as it was.", "In our tests the cohesive energies of 22 transition metals missed by 0.4 eV per atom on average, and a compound carries its elements' errors in proportion.", "The states at the Fermi level are averaged over about 0.1 eV.", "A label such as Cu1 counts that element's sites, in the structure's order.", "The formation energy is relative to fcc Sr (ferromagnetic in r²SCAN, unlike the real metal; the moments lower that metal by about 8 meV per Sr atom), fcc Cu and black As (not its usual form).", "Our list of phases has no other structure of this formula, so none was compared."], "structure": {"cell": {"a": 4.149, "c": 21.365}, "sites": [["Sr", "2a", 0, 0, 0], ["Cu", "4d", 0, 0.5, 0.25], ["Cu", "8g", 0, 0.5, 0.1229], ["As", "4e", 0, 0, 0.1873], ["As", "4e", 0, 0, 0.4383]], "relaxed_in": "r²SCAN", "before_relaxation": {"source": "a calculated one from the Alexandria database", "space_group": "I4/mmm", "cell": {"a": 4.176, "c": 21.705}, "sites": [["Sr", "2a", 0, 0, 0], ["Cu", "4d", 0, 0.5, 0.25], ["Cu", "8g", 0, 0.5, 0.1229], ["As", "4e", 0, 0, 0.187], ["As", "4e", 0, 0, 0.4386]]}}, "values": {"formation_energy_eV_per_atom": -0.263, "energy_above_hull_meV_per_atom": 21, "cohesive_energy_eV_per_atom": 3.59, "band_gap_eV": 0.0, "states_at_fermi_level_per_eV_per_atom": 0.32, "unenhanced_sommerfeld_coefficient_mJ_per_K2_per_mol_of_atoms": 0.74, "density_g_per_cm3": 6.94, "volume_Å3_per_atom": 16.72, "magnetic_order": "none", "dimensions_of_bonding": 3, "is_polar": false, "nearest_neighbours_Å": {"Cu–As": 2.45, "Sr–As": 3.22}, "neighbours": {"Sr": "8 As at 3.22 Å [2 more As at 4.00 Å]", "Cu1": "4 As at 2.47 Å and 6 Cu (2 at 2.72 and 4 at 2.93 Å) [CuAs₄ tetrahedron, angles 107 to 114°]", "Cu2": "4 As (2 at 2.45 and 2 at 2.49 Å) and 5 Cu (1 at 2.72 and 4 at 2.93 Å) [CuAs₄ tetrahedron, angles 107 to 116°]", "As1": "8 Cu (4 at 2.47 and 4 at 2.49 Å)", "As2": "4 Cu at 2.45 Å, 1 As at 2.64 Å and 4 Sr at 3.22 Å"}, "shortest_distances_of_other_pairs_Å": {"Sr–Cu": 3.35}, "lowest_mixture_of_other_formulas": [{"formula": "SrCu8As4", "space_group": "I4/m", "share_of_atoms": 0.774, "formation_energy_eV_per_atom": -0.242, "structure_is_by_analogy": true}, {"formula": "SrCu2As2", "space_group": "P4/nmm", "share_of_atoms": 0.157, "formation_energy_eV_per_atom": -0.609, "structure_is_by_analogy": true}, {"formula": "CuAs10", "space_group": "P-1", "share_of_atoms": 0.069, "formation_energy_eV_per_atom": -0.011, "structure_is_by_analogy": true}], "energy_above_that_mixture_meV_per_atom": 21}, "notes_on_the_results": {"notes": ["Through its 8 As, Sr shares faces with 4 Sr, edges with 4 Sr and 8 Cu, and corners with 16 Cu. Through its 4 As, Cu1 shares edges with 6 Cu, and corners with 16 Cu (Cu–As–Cu 107 to 179°). Through its 4 As, Cu2 shares edges with 2 Sr and 5 Cu, and corners with 4 Sr and 10 Cu (Cu–As–Cu 107 to 179°).", "The relaxed crystal is itself among the listed phases, one from Alexandria.", "No lower state came from starting with parallel spins."]}, "run_times": {"relaxation_and_ground_state": ["The learned potential PET-MAD, first guess at the structure, which DFT may not use (11 atoms): 9 s on 4 vCPUs (AMD EPYC).", "r²SCAN single point, 5 runs (11 atoms): from 10 s (64 k-points, spin-polarised) to 23 s (576 k-points) on 4 vCPUs (AMD EPYC), summing to 78 s.", "r²SCAN relaxation (11 atoms, 243 k-points, 6 steps): 10 s on 16 vCPUs (AMD EPYC).", "r²SCAN single point with band energies (11 atoms, 256 k-points, bands at 119 k-points): 10 s on 16 vCPUs (AMD EPYC).", "Together these used 11 vCPU-minutes."]}}